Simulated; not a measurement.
{"formula": "Sr2Au4In3Sn", "space_group": "P-4m2", "property": "orbital make-up of the electronic states", "method": {"name": "r²SCAN, with Löwdin's projections of the states", "program": "our DFT code", "known_error": "In our tests on 61 crystals, our DFT code and VASP agreed within 0.05 eV on a centre and 1 point on a share nine times in ten, but another choice of orbitals often changes a share by 10 to 60% of itself, and typically moves a centre by 0.1 eV, or by 0.3 for an early metal's d and 0.7 for a metal's p."}, "notes": ["Our DFT code projects the states on free atoms' orbitals, made orthogonal by Löwdin's method, and our own script averages over energy, so counts and shares are approximate.", "A shell's centre is the mean energy of the middle 80% of its filled states, over all its element's atoms, and its marks are the means around their 10% and 90% points. Its count includes its share of the bonds, so a formally empty shell has one too.", "Energies are from the Fermi level, and states are counted down to −12 eV, or −17 for In 5s, In 5p, Sn 5s and Sn 5p. A shell may have gaps between its marks, so its centre is a mean and needn't be a level. Weight in a distant band can pull a mark far out, and the centre too.", "Densities of states are of both spins, and are converged to about 5%, except beside narrow peaks and in dips. Those at the Fermi level are averaged over about 0.1 eV, so beside a steep edge they take in its tail.", "The rest of the states lies in shells that aren't named, such as most elements' outer s, or in no orbital, as between the atoms. Most metals' empty p shells aren't projected on, so their neighbours' counts and shares take in part of that weight.", "The empty d shell of Sr is projected on for the shares, and not for the counts.", "The d shell of Sr is wide enough to take in part of the neighbours' states, so its weight at the Fermi level can be too high.", "These states are calculated without spin–orbit coupling, which would split Au 5d, In 5p and Sn 5p."], "values": {"filled_shells": {"Au 5d": {"electrons_per_atom": 9.7, "centre_eV": -4.9, "lower_mark_eV": -5.8, "upper_mark_eV": -3.8}, "In 5s": {"electrons_per_atom": 1.5, "centre_eV": -5.63, "lower_mark_eV": -8.2, "upper_mark_eV": -1.4}, "In 5p": {"electrons_per_atom": 2.5, "centre_eV": -2.83, "lower_mark_eV": -6.4, "upper_mark_eV": -0.3}, "Sn 5s": {"electrons_per_atom": 1.6, "centre_eV": -7.39, "lower_mark_eV": -9.6, "upper_mark_eV": -2.4}, "Sn 5p": {"electrons_per_atom": 3.0, "centre_eV": -3.06, "lower_mark_eV": -6.6, "upper_mark_eV": -0.6}}, "states_at_the_fermi_level_per_eV_per_atom": 0.39, "mean_states_per_eV_per_atom_in_ranges_from_the_fermi_level": {"−1.5 to 0 eV": 0.41, "−0.3 to 0 eV": 0.4, "0 to 0.3 eV": 0.45, "0 to 1.5 eV": 0.38}, "shares_at_the_fermi_level_percent": {"In 5p": 42, "Sr 4d": 23, "Au 5d": 9, "Sn 5p": 8, "In 5s": 6, "Sn 5s": 2, "the rest": 11}, "states_at_the_fermi_level_per_eV_per_atom_of_its_element": {"Sr 4d": 0.45, "Au 5d": 0.087, "In 5s": 0.076, "In 5p": 0.55, "Sn 5s": 0.063, "Sn 5p": 0.33}}, "structure": {"cell": {"a": 4.75, "c": 11.137}, "sites": [["Sr", "2g", 0, 0.5, 0.2429], ["Au", "1a", 0, 0, 0], ["Au", "1b", 0.5, 0.5, 0], ["Au", "2g", 0, 0.5, 0.6343], ["In", "1c", 0.5, 0.5, 0.5], ["In", "2g", 0, 0.5, 0.8766], ["Sn", "1d", 0, 0, 0.5]], "relaxed_in": "r²SCAN", "starting_structure": "a calculated one from the Alexandria database"}, "ground_state": {"method": "r²SCAN", "program": "our DFT code", "energy_above_hull_meV_per_atom": 35, "magnetic_order": "none"}, "notes_on_the_results": {"notes": ["Within 1.5 eV of the Fermi level the density of states, per eV and atom and averaged over about 0.1 eV, is highest (0.49) at −0.40 eV. Within 1.5 eV of the Fermi level it is lowest (0.30) at +1.40 eV."]}, "run_times": {"this_property": ["Our DFT code, r²SCAN single point with density of states, 2 runs (10 atoms, 256 k-points, 1,176-point k-mesh for the density of states): 39 to 47 s each on 16 vCPUs (AMD EPYC).", "Of these, the runs added for the analysis of the shells (methods run: r²SCAN) used 13 vCPU-minutes.", "Of these, the runs added for the analysis of the Fermi level (methods run: r²SCAN) used 10 vCPU-minutes.", "A calculation may also rest on runs that weren't added for it."]}}